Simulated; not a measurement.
{"formula": "La14YAl", "space_group": "P4/mmm", "property": "electric field gradients and quadrupole couplings", "method": {"name": "r²SCAN", "program": "dft", "known_error": "In our tests on 74 crystals, 83 quadrupole couplings of various elements lay typically 10% from the measured ones, and within 25% four times in five, though small ones can be far off."}, "notes": ["The gradients are for atoms at rest. Vzz is the tensor's principal value of largest size. A coupling is the size of eQVzz/h, for the isotope's tabulated quadrupole moment Q (Stone, IAEA, INDC(NDS)-0833, 2021). A site's number counts its element's sites in the structure's order."], "caution": "Some of these results are doubtful; see the notes after them.", "values": {"sites": {"La1": {"Vzz_1e21_V_per_m2": -1.83, "asymmetry": 0.0, "isotope": "139La", "quadrupole_coupling_size_MHz": 9.11, "highest_NQR_line_MHz": 1.95}, "La2": {"Vzz_1e21_V_per_m2": 2.18, "asymmetry": 0.0, "isotope": "139La", "quadrupole_coupling_size_MHz": 10.8, "highest_NQR_line_MHz": 2.32}, "La3": {"Vzz_1e21_V_per_m2": -8.37, "asymmetry": 0.9, "isotope": "139La", "quadrupole_coupling_size_MHz": 41.7, "highest_NQR_line_MHz": 8.16}, "La4": {"Vzz_1e21_V_per_m2": 2.49, "asymmetry": 0.96, "isotope": "139La", "quadrupole_coupling_size_MHz": 12.4, "highest_NQR_line_MHz": 2.4}, "La5": {"Vzz_1e21_V_per_m2": -7.01, "asymmetry": 0.96, "isotope": "139La", "quadrupole_coupling_size_MHz": 34.9, "highest_NQR_line_MHz": 6.74}, "Y": {"Vzz_1e21_V_per_m2": null}, "Al": {"Vzz_1e21_V_per_m2": -0.41, "asymmetry": 0.0, "Vzz_axis": "along c", "isotope": "27Al", "quadrupole_coupling_size_MHz": 1.44, "highest_NQR_line_MHz": 0.433}}}, "structure": {"cell": {"a": 7.34, "c": 10.379}, "sites": [["La", "1a", 0, 0, 0], ["La", "1c", 0.5, 0.5, 0], ["La", "2e", 0, 0.5, 0.5], ["La", "2f", 0, 0.5, 0], ["La", "8r", 0.2656, 0.2656, 0.2603], ["Y", "1b", 0, 0, 0.5], ["Al", "1d", 0.5, 0.5, 0.5]], "relaxed_in": "r²SCAN", "starting_structure": "a calculated one from the Alexandria database"}, "ground_state": {"method": "r²SCAN", "program": "dft", "energy_above_hull_meV_per_atom": 37, "magnetic_order": "none"}, "notes_on_the_results": {"notes": ["In 10²¹ V/m², Vzz comes out as +0.04 (asymmetry 0.00) at Y. That isn't given as a value, since it changes much with the k-points.", "At Al, a coarser mesh of k-points changes the gradient by 5%.", "By Löwdin's projections, Al's p orbital along the axis of Vzz holds 0.72 electrons, and the two across it 0.74 each on average. These counts move charge from anions to cations, so they compare only between sites with like neighbours, and to about 0.03 electron. In our tests an imbalance of under 0.2 electron followed the gradient poorly.", "At La1, La2, La3, La4 and La5, a coarser mesh of k-points may change the gradient by up to a quarter, or by 0.04 × 10²¹ V/m² where it is small.", "Where the asymmetry is near 1, Vzz's sign and axis say little."]}, "run_times": {"this_property": ["r²SCAN single point with electric field gradients (16 atoms, 360 k-points): 14 s on 16 vCPUs (AMD EPYC).", "r²SCAN single point with electric field gradients (16 atoms, 150 k-points): 44 s on 4 vCPUs (Intel Xeon).", "r²SCAN single point (16 atoms, 392 k-points): 52 s on 16 vCPUs (Intel Xeon).", "Together these used 21 vCPU-minutes."]}}